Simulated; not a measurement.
{"formula": "NiCo2MnTe6", "space_group": "R3", "property": "band gap", "method": {"name": "HSE06, without phonons or spin–orbit coupling", "program": "dft", "known_error": "In our tests HSE06 left no gap in two magnets that are measured to have one of about 1 eV or more."}, "notes": ["The calculation keeps the crystal's symmetry, so it could miss a gap that needs orbitals or charges to order, or atoms to pair.", "The remaining notes are on the crystal's structure and ground state.", "r²SCAN can give a metal moments that are too large, or that the real one lacks, and can choose the wrong order."], "structure": {"cell": {"a": 6.752, "c": 16.971}, "sites": [["Ni", "3a", 0, 0, 0], ["Co", "3a", 0, 0, 0.1918], ["Co", "3a", 0, 0, 0.6856], ["Mn", "3a", 0, 0, 0.5015], ["Te", "9b", 0.0103, 0.3417, 0.2635], ["Te", "9b", 0.0308, 0.6812, 0.7604]], "relaxed_in": "r²SCAN", "starting_structure": "a calculated one from the Alexandria database"}, "values": {"band_gap_eV": 0.0}, "ground_state": {"method": "r²SCAN", "program": "dft", "energy_above_hull_meV_per_atom": 110, "band_gap_eV": 0.0, "band_gap_with_spin_orbit_eV": 0.0, "magnetic_order": "ferromagnetic"}, "notes_on_the_results": {"notes": ["Neither spin has a gap at the Fermi level in HSE06."]}, "run_times": {"this_property": ["HSE06 single point with band energies, 2 runs (10 atoms, 4×4×4 k-mesh, bands at 6 k-points, spin-polarised): 1.8 to 1.9 min each on 16 vCPUs (AMD EPYC).", "PBEsol+U single point, 6 runs (10 atoms, 16 k-points, spin-polarised): 6 to 11 s each on 4 vCPUs (AMD EPYC), summing to 54 s.", "PBEsol+U search for the lowest filling of the orbitals (10 atoms, 16 k-points, spin-polarised, light settings): 53 s on 4 vCPUs (AMD EPYC).", "Together these used 67 vCPU-minutes."]}}